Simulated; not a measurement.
{"formula": "Ba3SiF", "space_group": "C2/m", "property": "electric field gradients and quadrupole couplings", "method": {"name": "r²SCAN+rVV10", "program": "dft", "known_error": "In our tests on 74 crystals, none a known magnet or with a U, 83 quadrupole couplings lay typically 10% from the measured ones, but small ones can be far off, and in four salts with nearly degenerate d orbitals Fe's Mössbauer splittings were mostly 1.6 to 3 times too large."}, "notes": ["The gradients are for atoms at rest. Vzz is the tensor's principal value of largest size. A coupling is the size of eQVzz/h, for the isotope's tabulated quadrupole moment Q (Stone, IAEA, INDC(NDS)-0833, 2021). A site's number counts its element's sites in the structure's order.", "The gradients are those of the magnetic state, whose order, uneven filling of the orbitals or slight distortion can give a site a gradient or an asymmetry that the structure's symmetry forbids. Where it makes a site's atoms differ, the largest is given. An NQR line leaves out the hyperfine field of that order, which would split it.", "The remaining notes are on the crystal's structure and ground state.", "r²SCAN+rVV10 can give a metal moments that are too large, or that the real one lacks, and can choose the wrong order."], "caution": "Some of these results are doubtful; see the notes after them.", "structure": {"cell": {"a": 14.701, "b": 4.885, "c": 12.144, "beta": 123.17}, "sites": [["Ba", "4i", 0.1116, 0, 0.4275], ["Ba", "4i", 0.3444, 0, 0.1583], ["Ba", "4i", 0.3676, 0, 0.8363], ["Si", "4i", 0.0485, 0, 0.9351], ["F", "4i", 0.325, 0, 0.5921]], "relaxed_in": "r²SCAN+rVV10", "starting_structure": "a calculated one from the Alexandria database"}, "values": {"sites": {"Ba1": {"Vzz_1e21_V_per_m2": 5.45, "asymmetry": 0.36, "Vzz_axis": "at 77° to its shortest bond (to F)", "isotope": "137Ba", "quadrupole_coupling_size_MHz": 31.1, "highest_NQR_line_MHz": 15.9}, "Ba2": {"Vzz_1e21_V_per_m2": 7.18, "asymmetry": 0.02, "Vzz_axis": "at 89° to its shortest bond (to Si)", "isotope": "137Ba", "quadrupole_coupling_size_MHz": 41.0, "highest_NQR_line_MHz": 20.5}, "Ba3": {"Vzz_1e21_V_per_m2": 8.95, "asymmetry": 0.67, "Vzz_axis": "at 87° to its shortest bond (to F)", "isotope": "137Ba", "quadrupole_coupling_size_MHz": 51.1, "highest_NQR_line_MHz": 27.4}, "Si": {"Vzz_1e21_V_per_m2": 4.5, "asymmetry": 0.52}, "F": {"Vzz_1e21_V_per_m2": -0.92, "asymmetry": 0.16}}}, "ground_state": {"method": "r²SCAN+rVV10", "program": "dft", "energy_above_hull_meV_per_atom": 96, "magnetic_order": "ferromagnetic", "kind_of_order_is_decided_in_this_method": false}, "notes_on_the_results": {"notes": ["At Si and F, a coarser mesh of k-points may change the gradient by up to a quarter, or by 0.04 × 10²¹ V/m² where it is small.", "The remaining notes are on the crystal's structure and ground state.", "The crystal's strongest bonds, judged by their lengths, formed layers before its relaxation, and now form a three-dimensional network.", "The magnetic order is undecided, since a rougher run with opposed spins, which are slight within the atomic spheres, ended near or below parallel spins and wasn't followed up."]}, "run_times": {"this_property": ["r²SCAN+rVV10 single point with electric field gradients, 2 runs (10 atoms, spin-polarised): 59 s (540 k-points) and 1.7 min (1,200 k-points) on 16 vCPUs (AMD EPYC)."]}}